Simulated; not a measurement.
{"material": "amorphous Cu₅₆Y₂₁Si₁₅Al₈", "family": "amorphous metals", "design": {"base": "Cu", "second": "Si", "second_percent": 15, "third": "Al", "third_percent": 8, "fourth": "Y", "fourth_percent": 21}, "nominal_atomic_percent": {"Al": 8.0, "Cu": 56.0, "Si": 15.0, "Y": 21.0}, "method": "One cell of this glass, which learned potentials quenched from the melt and DFT then relaxed. One cell's values scatter about the glass's. So fast a quench leaves more disorder than a real glass has, and the composition may really crystallise or unmix. VASP then calculated the cells in r²SCAN at one k-point, without spin. A cell counts as relaxed if no force is over 0.15 eV/Å. A learned potential proposes how the ions follow a strain, and directions in which it slides are pinned. That can leave one cell's modulus a fifth too high. The moduli are Voigt's averages, an upper bound. Neighbours are counted within the mean of their solid-angle shells, and their means are over the atoms. The mean bond length averages each kind of bond's median. The formation energy is from the elements' crystals and molecules, whose runs had their own cutoff and k-meshes, with no correction.", "check_against_measurements": {"summary": "Against measurements on amorphous metals, this method's mean error, and its root-mean-square error in a change, were: density 3% high and 9% (31 cases); Young's modulus 9% low and 17% (58 cases, and 2 with no value). Over amorphous materials of all sorts, they were 1% high and 2% for 50 bond lengths, and 1% high and 13% for 53 coordination numbers. No formation energy or thermal conductivity was compared. Magnetisations were compared almost only for alloys rich in Fe, Co and Ni. The spins start parallel, so a dilute alloy can keep a moment here and really be no ferromagnet, as Co₄₅Y₅₅ did, with 0.12 T.", "properties": {"density": {"bar": "missed, with an error in a change of 9%, against a bar of 5.5% and 80% for predicting no change", "least_change_taken_as_resolved": "10%"}, "Young's modulus": {"bar": "missed, with an error in a change of 17% (20% among films), against a bar of 11% and 81% for predicting no change", "least_change_taken_as_resolved": "22%"}}}, "caution": "Some of these results are doubtful; see the notes after them.", "atoms_in_the_cell": {"Al": 8, "Cu": 55, "Si": 15, "Y": 21}, "density_g_per_cm3": 6.21, "mean_coordination": 11.495, "mean_bond_length_angstrom": 2.797, "formation_energy_ev_per_atom": -0.293, "failures": ["It gave no elastic constants. They came out unstable, which this method's noise can cause."], "structure_from_the_learned_potential": {"cubic_cell_side_angstrom": 11.73, "positions_angstrom": {"Al": [[5.39, 3.259, 3.351], [5.37, 10.972, 5.545], [7.98, 4.774, 9.086], [3.605, 5.319, 3.562], [1.191, 7.192, 4.496], [10.358, 7.971, 1.874], [6.338, 8.727, 9.734], [9.031, 5.763, 5.009]], "Cu": [[8.898, 5.948, 2.436], [0.371, 9.134, 3.275], [7.251, 4.092, 1.863], [8.896, 3.899, 11.673], [11.179, 7.758, 8.911], [2.711, 11.307, 3.224], [11.082, 7.616, 11.3], [10.484, 7.888, 4.714], [4.398, 8.051, 8.027], [9.498, 3.1, 5.84], [4.514, 5.53, 7.819], [1.113, 0.394, 10.345], [7.35, 2.911, 7.132], [7.123, 0.274, 7.387], [1.834, 11.635, 7.957], [11.547, 1.359, 1.597], [0.242, 7.062, 6.755], [2.612, 7.891, 6.366], [5.139, 1.436, 9.816], [10.547, 0.055, 11.175], [11.074, 0.445, 8.747], [8.661, 7.413, 9.0], [3.422, 8.781, 0.591], [7.031, 9.969, 4.057], [5.042, 4.275, 5.569], [6.403, 6.526, 8.848], [0.549, 2.271, 4.179], [9.008, 10.436, 5.684], [3.248, 1.103, 11.447], [2.305, 0.491, 5.414], [10.41, 0.823, 4.922], [4.727, 4.627, 1.324], [5.35, 11.268, 3.001], [2.574, 4.191, 9.189], [5.685, 3.779, 8.891], [5.515, 10.349, 7.913], [9.66, 5.867, 7.38], [9.63, 9.455, 11.718], [0.489, 3.941, 1.632], [1.762, 9.032, 8.365], [2.084, 6.685, 8.629], [6.504, 11.191, 10.012], [0.089, 9.95, 9.901], [9.98, 3.522, 8.236], [7.009, 5.315, 6.672], [2.365, 4.25, 0.063], [2.917, 2.947, 4.865], [0.887, 5.796, 10.569], [11.132, 5.93, 3.272], [7.424, 3.899, 4.616], [4.463, 1.236, 4.298], [11.284, 4.852, 5.614], [6.478, 4.086, 11.173], [8.456, 8.193, 3.455], [10.17, 5.503, 9.969]], "Si": [[2.587, 1.814, 9.295], [4.565, 7.032, 1.615], [3.909, 11.057, 1.193], [9.471, 0.943, 7.082], [9.306, 1.657, 0.676], [8.211, 11.338, 11.593], [4.26, 3.28, 10.996], [0.43, 11.693, 3.527], [0.175, 5.022, 8.308], [4.693, 6.687, 5.775], [3.302, 10.177, 6.807], [1.193, 4.5, 3.817], [1.663, 8.168, 10.642], [10.618, 5.485, 0.686], [9.899, 8.304, 6.953]], "Y": [[4.15, 6.369, 10.58], [4.436, 1.741, 7.092], [7.871, 6.592, 11.628], [0.98, 10.37, 0.868], [7.074, 8.279, 6.416], [3.651, 10.443, 9.98], [9.828, 3.311, 2.986], [6.425, 6.299, 3.537], [9.067, 10.206, 8.924], [1.611, 6.634, 1.484], [0.581, 2.298, 7.041], [7.459, 1.14, 4.707], [6.412, 9.385, 1.178], [3.777, 8.786, 3.89], [6.174, 1.445, 0.943], [0.278, 10.142, 6.103], [8.14, 1.835, 9.655], [2.667, 2.226, 2.134], [11.679, 2.963, 10.752], [9.481, 10.899, 2.555], [2.346, 5.061, 6.421]]}}, "structure_relaxed_by_dft": {"cubic_cell_side_angstrom": 11.706, "positions_angstrom": {"Al": [[5.382, 3.298, 3.34], [5.305, 10.971, 5.529], [8.042, 4.741, 9.024], [3.606, 5.346, 3.584], [1.183, 7.155, 4.481], [10.348, 7.96, 1.878], [6.305, 8.684, 9.672], [8.992, 5.733, 5.028]], "Cu": [[8.873, 5.957, 2.411], [0.363, 9.116, 3.271], [7.218, 4.125, 1.851], [8.864, 3.905, 11.623], [11.118, 7.73, 8.884], [2.747, 11.32, 3.236], [11.09, 7.637, 11.287], [10.445, 7.811, 4.678], [4.394, 8.005, 8.051], [9.525, 3.124, 5.792], [4.484, 5.507, 7.825], [1.098, 0.388, 10.307], [7.448, 2.93, 7.128], [7.149, 0.202, 7.309], [1.809, 11.621, 7.968], [11.465, 1.346, 1.657], [0.247, 7.071, 6.752], [2.588, 7.893, 6.386], [5.147, 1.458, 9.806], [10.502, 0.066, 11.162], [10.963, 0.575, 8.764], [8.596, 7.341, 8.808], [3.387, 8.767, 0.642], [7.002, 9.955, 4.052], [5.019, 4.262, 5.565], [6.37, 6.44, 8.913], [0.539, 2.234, 4.041], [8.986, 10.493, 5.726], [3.265, 1.073, 11.419], [2.386, 0.432, 5.475], [10.413, 0.817, 4.904], [4.655, 4.618, 1.314], [5.352, 11.282, 3.01], [2.544, 4.17, 9.151], [5.741, 3.802, 8.871], [5.475, 10.344, 7.907], [9.757, 5.773, 7.362], [9.604, 9.443, 11.677], [0.48, 3.932, 1.653], [1.763, 9.046, 8.412], [2.067, 6.686, 8.614], [6.493, 11.163, 10.002], [0.061, 9.923, 9.905], [10.019, 3.392, 8.227], [6.954, 5.344, 6.683], [2.348, 4.208, 0.018], [2.88, 2.918, 4.844], [0.882, 5.799, 10.543], [11.134, 5.884, 3.184], [7.403, 3.898, 4.64], [4.467, 1.281, 4.306], [11.296, 4.899, 5.525], [6.454, 4.167, 11.144], [8.417, 8.189, 3.427], [10.185, 5.492, 9.936]], "Si": [[2.559, 1.841, 9.317], [4.574, 7.04, 1.619], [3.904, 11.023, 1.222], [9.422, 0.986, 7.057], [9.234, 1.658, 0.684], [8.178, 11.318, 11.583], [4.268, 3.299, 10.924], [0.449, 11.6, 3.536], [0.213, 4.958, 8.324], [4.668, 6.686, 5.808], [3.297, 10.136, 6.854], [1.225, 4.465, 3.805], [1.66, 8.156, 10.647], [10.614, 5.475, 0.661], [9.851, 8.262, 6.887]], "Y": [[4.107, 6.359, 10.588], [4.459, 1.761, 7.13], [7.935, 6.651, 11.548], [0.985, 10.374, 0.862], [7.047, 8.299, 6.4], [3.662, 10.391, 10.01], [9.765, 3.317, 2.975], [6.393, 6.305, 3.544], [9.033, 10.153, 8.898], [1.639, 6.601, 1.477], [0.61, 2.272, 6.948], [7.443, 1.148, 4.669], [6.401, 9.389, 1.176], [3.766, 8.715, 3.892], [6.144, 1.459, 0.94], [0.284, 10.065, 6.118], [8.122, 1.794, 9.646], [2.67, 2.225, 2.084], [11.621, 2.931, 10.764], [9.472, 10.836, 2.556], [2.35, 5.071, 6.392]]}}, "notes_on_the_results": {"known_limit": "This method's moduli of metallic glasses are probably too high for r²SCAN, because DFT's stresses are taken along the ions' moves that a learned potential proposes. "}, "run_times": ["melt and quench on the learned potential PET-MAD-S 1.6 (with VASP's single points, to correct its pressure), 6 runs (99 to 101 atoms): 4,095 to 8,791 s each on 4 vCPUs (AMD EPYC, Intel Xeon).", "r²SCAN relaxation in VASP, 6 runs (99 to 101 atoms): 626 to 5,195 s each on 16 vCPUs (AMD EPYC, Intel Xeon).", "r²SCAN elastic constants in VASP, 4 runs (99 to 101 atoms): 1,457 to 2,377 s each on 16 vCPUs (AMD EPYC, Intel Xeon).", "r²SCAN elastic constants in VASP, with no result, 2 runs: 1,371 to 1,597 s each on 16 vCPUs (AMD EPYC)."]}